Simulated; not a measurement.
{"formula": "Ti4AsTe5", "space_group": "C2/m", "property": "Bader charges", "method": {"name": "r²SCAN, with Bader's analysis of the density", "program": "our DFT code", "known_error": "In our tests on over 100 crystals, our DFT code's and VASP's mean charges of an element differed by 0.01 e in the median, and by about 0.3 e at most, in perchlorates, where our DFT code's match a calculation with all the electrons."}, "notes": ["Sites are numbered by element in the order of the structure's list, and are given only where an element's atoms differ by 0.05 e or more.", "A Bader charge is not an oxidation state: in a salt it's usually smaller, and in an alloy it also counts how the atoms share the space.", "Our own script averages the atoms' charges, and gives any maximum of the density on a bond between two like atoms of a non-metal or metalloid to those atoms.", "Electrons between the atoms, as in an electride, count as an atom's unless the density has a maximum there.", "The values leave out spin–orbit coupling."], "structure": {"cell": {"a": 16.984, "b": 3.754, "c": 7.823, "beta": 102.18}, "sites": [["Ti", "4i", 0.1501, 0, 0.0739], ["Ti", "4i", 0.4988, 0, 0.2222], ["As", "2a", 0, 0, 0], ["Te", "2c", 0, 0, 0.5], ["Te", "4i", 0.3289, 0, 0.1738], ["Te", "4i", 0.3366, 0, 0.6652]], "relaxed_in": "r²SCAN", "starting_structure": "a calculated one from the Alexandria database"}, "values": {"mean_charges_e": {"Ti": 1.45, "As": -1.7, "Te": -0.82}, "charges_of_unlike_sites_e": {"Te1": -0.86, "Te2": -0.87, "Te3": -0.75}, "mean_basin_volumes_Å3": {"Ti": 11.1, "As": 25.4, "Te": 34.8}}, "ground_state": {"method": "r²SCAN", "program": "our DFT code", "energy_above_hull_meV_per_atom": 71, "magnetic_order": "none"}, "run_times": {"this_property": ["Our DFT code, r²SCAN single point with Bader charges (10 atoms, 392 k-points): 16 s on 16 vCPUs (AMD EPYC)."]}}